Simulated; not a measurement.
{"formula": "Cu2HgSiSe4", "space_group": "Pmn2_1", "property": "surface energy and band edges", "of": {"face": "(1 1 0)", "termination": "HgSe, with CuSe at 0.39 Å beneath it as cut"}, "method": {"name": "r²SCAN on a slab, with HSE06 for the band edges that are marked so", "program": "dft", "known_error": "In our tests on ten faces, ionisation energies were on average 0.4 eV off in HSE06 and 0.8 in r²SCAN, and up to 1.1 and 1.7 too low (MgO), and seven faces' affinities 0.3 and 0.4 eV off on average, and up to 0.9 and 1.2; the surface energy is untested."}, "notes": ["The cut breaks 5.8 Cu–Se (2.41 to 2.43 Å) and 2.9 Hg–Se (2.72 Å) bonds per nm², for the two new faces together.", "The slab is bare and stoichiometric. A learned potential (PET-OMat) chose its cut and starting positions, from which r²SCAN relaxed it, with its middle held. A reconstruction may have been missed.", "The remaining notes are on the crystal's structure and ground state.", "The ground state's two gaps alone don't show whether spin–orbit coupling has inverted the bands.", "r²SCAN puts Cu's and Ag's filled d levels too high, so such a compound's gap is typically 0.6 to 1.1 eV too narrow, and can close."], "caution": "Some of these results are doubtful; see the notes after them.", "values": {"surface_energy_J_per_m2": 0.21, "ionisation_energy_eV": 4.79, "electron_affinity_eV": 4.49, "ionisation_energy_hse06_eV": 5.33, "electron_affinity_hse06_eV": 4.28, "gap_at_face_eV": 0.3, "tensile_surface_stress_averaged_over_directions_N_per_m": -0.3, "outer_atoms_move_out_from_slab_middle_A": {"Hg": -0.59, "Se": 0.04}}, "structure": {"cell": {"a": 8.035, "b": 6.81, "c": 6.589}, "sites": [["Cu", "4b", 0.2517, 0.1738, 0], ["Hg", "2a", 0, 0.6493, 0.002], ["Si", "2a", 0, 0.3214, 0.4939], ["Se", "2a", 0, 0.2886, 0.8426], ["Se", "2a", 0, 0.6492, 0.4066], ["Se", "4b", 0.2268, 0.1574, 0.3642]], "relaxed_in": "r²SCAN", "starting_structure": "a calculated one from the Materials Project", "slab": {"atoms": 48, "thickness_A": 15.6, "surface_cell": {"a": 6.59, "b": 10.53, "gamma": 90.0}}}, "ground_state": {"method": "r²SCAN", "program": "dft", "energy_above_hull_meV_per_atom": 0, "magnetic_order": "none"}, "notes_on_the_results": {"notes": ["The values leave out spin–orbit coupling, which takes the crystal's gap from 0.30 to 0.28 eV, and can move both band edges. If it inverts the bands, the real face may have states that cross the gap."]}, "run_times": {"this_property": ["The learned potential PET-OMat, first guess at the structure, which DFT may not use (16 atoms): 12 s on 4 vCPUs (AMD EPYC).", "The learned potential PET-OMat, screening and relaxations of candidate slabs, 3 runs (at most 128 atoms): from 57 s (1 face) to 6.8 min (14 faces) on 16 vCPUs (AMD EPYC), summing to 9.7 min.", "r²SCAN relaxation in a fixed cell, 6 runs (cell with vacuum): from 40 s (32 atoms, 12 k-points, 5 steps) to 8.4 min (144 atoms, 4 k-points, 8 steps) on 16 vCPUs (AMD EPYC), summing to 16 min.", "r²SCAN single point, 7 runs: from 25 s (32 atoms, 20 k-points, cell with vacuum) to 6.7 min (144 atoms, 10 k-points, cell with vacuum) on 16 vCPUs (AMD EPYC), summing to 13 min.", "r²SCAN single point, 4 runs: from 34 s (32 atoms, 6 k-points, cell with vacuum) to 57 s (16 atoms, 105 k-points) on 4 vCPUs (AMD EPYC), summing to 3.1 min.", "r²SCAN single point with band energies, 3 runs (cell with vacuum): from 1.7 min (48 atoms, 20 k-points, bands at 16 k-points) to 12 min (144 atoms, 10 k-points, bands at 10 k-points) on 16 vCPUs (AMD EPYC), summing to 16 min.", "r²SCAN single point with band energies (16 atoms, 54 k-points, bands at 1 k-point): 30 s on 4 vCPUs (AMD EPYC).", "HSE06 single point with band energies (16 atoms, 54 k-points, bands at 1 k-point): 61 s on 16 vCPUs (AMD EPYC).", "HSE06 single point, 2 runs (32 atoms, 6 k-points, cell with vacuum): 14 to 54 min each on 16 vCPUs.", "Together these used 33 vCPU-hours.", "These runs were for 3 cuts of its faces together."]}}